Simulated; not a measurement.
{"formula": "InGaF4", "space_group": "C2/c", "property": "effective masses", "method": {"name": "r²SCAN without spin–orbit coupling or phonons, as the bare bands' conductivity masses, averaged over each edge's carriers at 300 K", "program": "The DFT code and BoltzTraP2 26.3.1", "known_error": "In our tests against HSE06 with spin–orbit coupling, r²SCAN's mean masses were 8% off for the electrons of 12 semiconductors and 13% off for the holes of nine, which were mostly too light."}, "notes": ["A carrier's mass is the harmonic mean over directions.", "The distance to the next band is the least at one k-point, among the states within 0.1 eV of the edge.", "Spin–orbit coupling on its heavy atoms can change the masses markedly.", "Coordinates of k are in the reciprocal axes of the conventional cell.", "The remaining notes are on the crystal's structure and ground state.", "The gap of a halide in r²SCAN is typically 25 to 35% too narrow, by our tests."], "values": {"electron_mass_mₑ": 0.69, "electron_masses_by_direction_mₑ": {"at 4° from c": 0.62, "along b": 0.72, "at 4° from the normal to the bc plane": 0.73}, "electron_density_of_states_mass_mₑ": 1.3, "effective_density_of_conduction_states_at_300_K_per_cm3": 3.6e+19, "conduction_bottom_at": "near k = (0.49, 0, 0.04)", "distance_to_the_next_conduction_band_eV": 0.8, "hole_mass_mₑ": 1.3, "hole_masses_by_direction_mₑ": {"along b": 0.75, "at 24° from the normal to the ab plane": 1.4, "along [10−1]": 3.2}, "hole_density_of_states_mass_mₑ": 1.5, "effective_density_of_valence_states_at_300_K_per_cm3": 4.7e+19, "valence_top_at": "Γ", "distance_to_the_next_valence_band_eV": 2.07}, "structure": {"cell": {"a": 7.802, "b": 10.678, "c": 4.916, "beta": 113.86}, "sites": [["In", "4e", 0, 0.1474, 0.25], ["Ga", "4e", 0, 0.5815, 0.25], ["F", "8f", 0.1476, 0.2995, 0.6795], ["F", "8f", 0.1454, 0.448, 0.1632]], "relaxed_in": "r²SCAN", "starting_structure": "a calculated one from the Alexandria database"}, "ground_state": {"method": "r²SCAN", "program": "dft", "energy_above_hull_meV_per_atom": 31, "magnetic_order": "none"}, "notes_on_the_results": {"notes": ["The remaining notes are on the crystal's structure and ground state.", "Another structure of this formula, one from OQMD in space group C2/c too but with its atoms arranged differently, lies 31 meV per atom below the crystal."]}, "run_times": {"this_property": ["r²SCAN single point with band energies, 5 runs (12 atoms, 60 k-points): from 7 s (bands at 97 k-points) to 16 s (bands at 320 k-points) on 16 vCPUs (AMD EPYC), summing to 59 s.", "r²SCAN single point with band energies (12 atoms, 60 k-points, bands at 1 k-point): 9 s on 4 vCPUs (AMD EPYC).", "BoltzTraP2, band interpolation and Boltzmann transport (12 atoms, 3 bands, 600 irreducible k-points): 8 s on 4 vCPUs (AMD EPYC).", "Together these used 17 vCPU-minutes."]}}